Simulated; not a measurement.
{"formula": "CrCoP", "space_group": "P-62m", "property": "plasma frequency and Fermi velocity", "method": {"name": "r²SCAN", "program": "The DFT code and BoltzTraP2 26.3.1", "known_error": "In our tests on 28 metals, its plasma frequencies missed the measured ones by 13% in the median and were mostly too high, most of all in the magnets Fe and FeSn, at 1.7 and 2.6 times the measured."}, "notes": ["BoltzTraP2 interpolated the bands from 1150 irreducible k-points. The sums over the Fermi surface are at 300 K, without spin–orbit coupling, averaged over magnetic domains. The plasma frequency is Drude's, unscreened. All electrons are taken to have one mean free path λ, which isn't calculated. Correlations that make electrons heavier are left out.", "These are the figures of the magnetic order that is given, and can change much with that order.", "The remaining notes are on the crystal's structure and ground state.", "r²SCAN puts the magnetic metals Cr, Fe and Co too low in energy beside many of their compounds, so one that has been made can seem unstable, most of all where that element is among its competing phases.", "r²SCAN can give a metal moments that are too large, or that the real one lacks, and can choose the wrong order.", "r²SCAN's large moments on Cr made several metals' volumes over 5% too large in our tests."], "caution": "The crystal's structure or ground state is in some doubt; see the notes after the results.", "values": {"plasma_frequency_eV": 1.46, "rms_fermi_velocity_1e5_m_per_s": 1.18, "resistivity_times_mean_free_path_1e-16_ohm_m2": 31.3, "lowest_plasma_frequency_eV": 1.43, "highest_plasma_frequency_eV": 1.5, "resistivity_times_mean_free_path_along_best_axis_1e-16_ohm_m2": 27.2, "resistivity_times_mean_free_path_along_worst_axis_1e-16_ohm_m2": 33.9}, "structure": {"cell": {"a": 5.816, "c": 3.524}, "sites": [["Cr", "3f", 0.4125, 0, 0], ["Co", "3g", 0.7459, 0, 0.5], ["P", "1a", 0, 0, 0], ["P", "2d", "1/3", "2/3", 0.5]], "relaxed_in": "r²SCAN", "starting_structure": "a calculated one from the Open Quantum Materials Database"}, "ground_state": {"method": "r²SCAN", "program": "dft", "energy_above_hull_meV_per_atom": 15, "magnetic_order": "antiferromagnetic"}, "notes_on_the_results": {"notes": ["The plasma frequency is 1.43 eV in the ab plane and 1.50 along c, with a root mean square of 1.46. On their own k-mesh, these sums have 0.67 states per eV and atom at the Fermi level.", "The resistivity times λ is 33.9 × 10⁻¹⁶ Ω m² in the ab plane and 27.2 along c, with a harmonic mean of 31.3.", "The remaining notes are on the crystal's structure and ground state.", "The crystal lies 15 meV per atom above another structure of this formula, one from the Materials Project in space group Pnma.", "A non-collinear magnetic order, of which none was calculated, is likely to be lower.", "In its magnetic order, a distortion strains the crystal by up to 0.5% and shifts atoms by up to 0.03 Å, which is averaged out in the structure that is given."]}, "run_times": {"this_property": ["r²SCAN single point with band energies, 9 runs (18 atoms, 750 k-points, spin-polarised): from 46 s (bands at 189 k-points) to 3.1 min (bands at 460 k-points) on 16 vCPUs, summing to 16 min.", "BoltzTraP2, band interpolation and Boltzmann transport, 4 runs (18 atoms, 18 bands): from 5 s (78 irreducible k-points) to 10 s (1,150 irreducible k-points) on 4 vCPUs (AMD EPYC), summing to 28 s.", "Together these used 4.4 vCPU-hours."]}}